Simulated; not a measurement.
{"formula": "Y7Ir2Se2", "space_group": "Imm2", "property": "optical response and colour of a metal", "method": {"name": "r²SCAN", "program": "dft", "known_error": "In our tests on 21 metals, its reflectance near 633 nm missed the measured one by 4 percentage points in the median, but by 19 to 28 in copper, TiN and AuAl₂, and in an earlier test by 38 in VN."}, "notes": ["The spectrum is that of independent particles, without local fields or spin–orbit coupling. The free electrons' damping isn't calculated, but taken as 0.1 eV. The transitions between bands are smeared by 0.1 eV, and their lifetimes, which would smooth peaks and dips, are left out.", "A reflectance is a flat surface's at normal incidence, and the colour is that of its mirror reflection in daylight. They and ε are means over polarisations. The film is free-standing and has that mean ε, and the sunlight is AM1.5G. The sphere is far smaller than the wavelength, and a value for a range is a mean over photon energy. The dip is the lowest clear local minimum from 390 to 750 nm, and its place is only rough.", "The lowest plasmon is taken as the first energy at which ε₁ rises through zero with an ε₂ under 2, or under 5 if that zero is sharp. The strongest peak of energy loss can lie far higher. Over 8 eV ε₁ often grazes zero, so the plasmon can be many eV wide, and another zero could have counted. Its energy hasn't been tested against measurement."], "structure": {"cell": {"a": 3.923, "b": 15.233, "c": 9.252}, "sites": [["Y", "2a", 0, 0, 0], ["Y", "4d", 0, 0.1235, 0.4068], ["Y", "4d", 0, 0.3162, 0.6195], ["Y", "4d", 0, 0.3605, 0.2548], ["Ir", "4d", 0, 0.2408, 0.9209], ["Se", "2a", 0, 0, 0.6559], ["Se", "2b", 0, 0.5, 0.7515]], "relaxed_in": "r²SCAN", "starting_structure": "a calculated one, made by putting other elements into a structure from the Materials Project or the Crystallography Open Database and relaxing it with the learned potential PET-OMat"}, "values": {"unscreened_plasma_energy_of_free_electrons_eV": 1.45, "least_unscreened_plasma_energy_over_polarisations_eV": 0.9, "polarisation_of_plasmon_and_onset": "along a", "lowest_plasmon_eV": 14.73, "interband_onset_eV": null, "reflectance_percent": {"450 nm": 35, "550 nm": 39, "633 nm": 44, "650 nm": 44}, "permittivity_at_633_nm": {"ε1": 1.2, "ε2": 12}, "dip_in_reflectance": {"wavelength_nm": 490, "reflectance_percent": 34}, "interband_ε2": {"0.5 eV": 44, "0.75 eV": 35, "1 eV": 31, "1.25 eV": 26, "1.5 eV": 18, "2 eV": 12, "3 eV": 9.9, "5 eV": 8.0}, "colour_CIELAB": {"L*": 69, "a*": 4, "b*": 6, "C*": 7}, "sunlight_absorbed_by_an_opaque_piece_percent": 52, "daylight_through_a_10_nm_film_percent": 42, "width_of_hyperbolic_range_eV": 0.0, "absorption_of_a_small_sphere_in_water_um2_per_um3": {"400 to 700 nm": 18, "700 to 1350 nm": 6.6}, "mean_interband_ε2_from_800_to_2500_nm": 30}, "ground_state": {"method": "r²SCAN", "program": "dft", "energy_above_hull_meV_per_atom": 13, "magnetic_order": "none"}, "notes_on_the_results": {"notes": ["The free electrons' plasma energy is 1.45 eV (2.1 along a, 1.1 along b and 0.9 along c). The plasmon is given for light polarised along a, where the crystal conducts best. That polarisation's ε₁ first rises through zero at 0.38 eV, but with an ε₂ of 44 that is too damped to count as a plasmon. The lowest zero that is sharp, or has little loss, is the plasmon at 14.73 eV.", "Up to 8 eV, the mean ε₂ of the transitions between bands has a local peak of 10 at 3.8 eV. For light polarised along a, the ε₂ of the transitions between bands is already over 1 at 0.3 eV, the lowest energy that is looked at, so no onset is given. A clear window, in which it stays under 1 just above the plasmon, is looked for only where the plasmon lies under 5 eV.", "At 633 nm, by axis, ε is −1.5 + 14i along a, 4.7 + 12i along b and 0.50 + 11i along c. Depending on the polarisation, it reflects 50% along a, 41% along b and 42% along c, a contrast of 9 points.", "The absorption of a small sphere of it in water has no strong, clear peak between 0.5 and 5 eV, but rises to 52 μm² per μm³ by 5 eV. The sphere's plasmon needs ε₁ near −3.5 and a small ε₂.", "From 1.12 eV to 2.37 eV, ε₁ is negative for one polarisation and positive for another, and that is the widest of several such stretches. But to count as hyperbolic it has to be larger in size than ε₂ in both, and no such range is 0.05 eV wide. Within that stretch it comes nearest at 1.60 eV, where ε is −5.1 + 16i along a, 6.9 + 14i along b and −6.4 + 16i along c."]}, "run_times": {"this_property": ["r²SCAN single point with independent-particle optics (11 atoms, 225 k-points, 195 bands, k·p interpolation between the k-points): 3.1 min on 4 vCPUs (AMD EPYC)."]}}